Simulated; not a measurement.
{"formula": "Y3GaS6", "space_group": "Cmc2_1", "property": "orbital make-up of the electronic states", "method": {"name": "r²SCAN, with Löwdin's projections of the states", "program": "our DFT code", "known_error": "In our tests on 61 crystals, our DFT code and VASP agreed within 0.05 eV on a centre and 1 point on a share nine times in ten, but another choice of orbitals often changes a share by 10 to 60% of itself, and typically moves a centre by 0.1 eV, or by 0.3 for an early metal's d and 0.7 for a metal's p."}, "notes": ["Our DFT code projects the states on free atoms' orbitals, made orthogonal by Löwdin's method, and our own script averages over energy, so counts and shares are approximate.", "A shell's centre is the mean energy of the middle 80% of its filled states, over all its element's atoms, and its marks are the means around their 10% and 90% points. Its count includes its share of the bonds, so a formally empty shell has one too.", "Energies are from the valence-band top, and states are counted down to −17 eV. A shell may have gaps between its marks, so its centre is a mean and needn't be a level. Weight in a distant band can pull a mark far out, and the centre too.", "The shares of the highest filled and the lowest empty state are means over any states that are degenerate with them. Those within 0.3 eV can differ, since a flatter band nearby can outweigh that state.", "The rest of the states lies in shells that aren't named, such as most elements' outer s, or in no orbital, as between the atoms. Most metals' empty p shells aren't projected on, so their neighbours' counts and shares take in part of that weight.", "The d shell of Y is wide enough to take in part of the neighbours' states, so its weight in the filled states can be too high.", "The remaining notes are on the crystal's structure and ground state.", "The gap in r²SCAN is typically 20 to 30% too narrow, by our tests."], "structure": {"cell": {"a": 10.695, "b": 13.288, "c": 6.451}, "sites": [["Y", "4a", 0, 0.0984, 0], ["Y", "8b", 0.185, 0.4002, 0.0873], ["Ga", "4a", 0, 0.2995, 0.6249], ["S", "4a", 0, 0.2832, 0.2757], ["S", "4a", 0, 0.459, 0.7689], ["S", "8b", 0.1626, 0.0299, 0.2927], ["S", "8b", 0.1647, 0.2331, 0.8024]], "relaxed_in": "r²SCAN", "starting_structure": "a calculated one from the Materials Project"}, "values": {"filled_shells": {"Y 4d": {"electrons_per_atom": 1.7, "centre_eV": null, "lower_mark_eV": null, "upper_mark_eV": -0.8}, "Ga 4s": {"electrons_per_atom": 0.9, "centre_eV": -7.56, "lower_mark_eV": -12.9, "upper_mark_eV": -4.6}, "Ga 4p": {"electrons_per_atom": 1.7, "centre_eV": null, "lower_mark_eV": null, "upper_mark_eV": -1.8}, "S 3p": {"electrons_per_atom": 4.7, "centre_eV": -1.99, "lower_mark_eV": -3.9, "upper_mark_eV": -0.6}}, "shares_within_0.3_eV_of_the_valence_band_top_percent": {"S 3p": 89, "Y 4d": 8, "the rest": 2}, "shares_within_0.3_eV_of_the_conduction_band_bottom_percent": {"Y 4d": 68, "S 3p": 10, "Ga 4s": 10, "Ga 4p": 3, "the rest": 10}, "shares_of_the_highest_filled_state_percent": {"S 3p": 94, "Y 4d": 4, "the rest": 2}, "shares_of_the_lowest_empty_state_percent": {"Y 4d": 77, "S 3p": 6, "Ga 4s": 6, "Ga 4p": 2, "the rest": 9}}, "ground_state": {"method": "r²SCAN", "program": "our DFT code", "energy_above_hull_meV_per_atom": 0, "magnetic_order": "none"}, "notes_on_the_results": {"notes": ["Part of Y 4d lies far down, among the s bands, which pull its lower mark down to −11.5 eV, and can pull its centre too, which comes out at −3.22 eV, so neither is given as a value.", "Part of Ga 4p lies far down, among the s bands, which pull its lower mark down to −12.1 eV, and can pull its centre too, which comes out at −6.06 eV, so neither is given as a value."]}, "run_times": {"this_property": ["Our DFT code, r²SCAN single point with density of states (20 atoms, 36 k-points, 441-point k-mesh for the density of states): 67 s on 16 vCPUs (AMD EPYC)."]}}